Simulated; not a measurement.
{"formula": "La2NCl3", "space_group": "Ibam", "property": "relaxed structure and formation energy", "method": {"name": "r²SCAN", "program": "dft", "known_error": "On oxides and halides in our tests, it missed measured formation enthalpies by 0.07 eV per atom and volumes by 1% on average. Its competing phases and elements may have used any of our builds. Put on one zero, their energies agreed within 0.13 meV per atom in nine of ten, but about one magnetic run in fifty ended in another state."}, "notes": ["The hull is built from a list of measured and predicted phases of these elements, in the same method. Most of those were relaxed by a learned potential and then loosely by DFT, which in a few left the potential's cell as it was.", "A label such as Cl1 counts that element's sites, in the structure's order.", "The formation energy is relative to double hcp La, N₂ molecules and Cl₂ molecules.", "The relaxed crystal is itself among the listed phases, one from the Materials Project.", "The gap of a halide in r²SCAN is typically 25 to 35% too narrow, by our tests."], "caution": "Some of these results are doubtful; see the notes after them.", "structure": {"cell": {"a": 6.946, "b": 13.829, "c": 6.171}, "sites": [["La", "8j", 0.177, 0.0937, 0], ["N", "4a", 0, 0, 0.25], ["Cl", "4b", 0.5, 0, 0.25], ["Cl", "8j", 0.1886, 0.8031, 0]], "relaxed_in": "r²SCAN", "before_relaxation": {"source": "a calculated one from the Materials Project", "space_group": "Ibam", "cell": {"a": 6.943, "b": 13.817, "c": 6.166}, "sites": [["La", "8j", 0.177, 0.0937, 0], ["N", "4a", 0, 0, 0.25], ["Cl", "4b", 0.5, 0, 0.25], ["Cl", "8j", 0.1868, 0.8025, 0]]}}, "values": {"formation_energy_eV_per_atom": -2.554, "energy_above_hull_meV_per_atom": 0, "cohesive_energy_eV_per_atom": 5.31, "band_gap_eV": 3.77, "gap_is_direct": true, "least_direct_gap_eV": 3.77, "density_g_per_cm3": 4.46, "volume_Å3_per_atom": 24.7, "magnetic_order": "none", "dimensions_of_bonding": 3, "is_polar": false, "nearest_neighbours_Å": {"La–N": 2.36, "La–Cl": 2.91}, "neighbours": {"La": "2 N at 2.36 Å (82° apart) and 6 Cl at 2.91 to 3.40 Å [1 more Cl at 4.02 Å]", "N": "4 La at 2.36 Å", "Cl1": "4 La at 3.02 Å", "Cl2": "4 La (1 at 2.91, 1 at 3.04 and 2 at 3.40 Å)"}, "shortest_distances_of_other_pairs_Å": {"La–La": 3.57}, "lowest_mixture_of_other_formulas": [{"formula": "La3NCl6", "space_group": "Pbca", "share_of_atoms": 0.556, "formation_energy_eV_per_atom": -2.654, "structure_is_by_analogy": true}, {"formula": "La3N2Cl3", "space_group": "Cmcm", "share_of_atoms": 0.444, "formation_energy_eV_per_atom": -2.258, "structure_is_from": "Alexandria"}], "energy_above_that_mixture_meV_per_atom": -76}, "notes_on_the_results": {"notes": ["A learned potential took the relaxation's first steps, and DFT finished it. Its relaxation looked for no distortion of lower symmetry, except any that an order of spins or orbitals brings. A separate calculation of its harmonic phonons, in the same method, gave an imaginary mode. That may mean that the crystal would distort at 0 K. These values are for the structure as given.", "Through its 2 N and 6 Cl, La shares faces with 2 La, edges with 6 La, and corners with 6 La.", "Learned potentials relaxed some other structures of this formula and put them higher, and DFT didn't calculate them, so one may still be lower. The nearest is in space group C2/m, and is estimated to lie about 50 meV per atom higher.", "No moments survive from a start with parallel spins.", "The band gap is direct, at Γ."]}, "run_times": {"relaxation_and_ground_state": ["r²SCAN single point, 2 runs (12 atoms): 14 s (128 k-points) and 17 s (32 k-points, spin-polarised) on 4 vCPUs (AMD EPYC).", "r²SCAN relaxation (12 atoms, 32 k-points, 6 steps): 16 s on 4 vCPUs (AMD EPYC).", "r²SCAN single point with band energies, 2 runs (12 atoms, 32 k-points): 8 s (bands at 4 k-points) and 19 s (bands at 60 k-points) on 4 vCPUs (AMD EPYC).", "Together these used 4.9 vCPU-minutes."]}}